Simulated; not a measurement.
{"formula": "V(PO4)F", "space_group": "P-1", "property": "surface energy and band edges", "of": {"face": "(1 0 -1)", "termination": "half a plane of O, with P at 1.53 Å, half a plane of O at 1.82 Å and 2 O at 2.10 Å beneath it as cut"}, "method": {"name": "r²SCAN+U (U = 1 eV on V) on a slab", "program": "dft"}, "notes": ["The cut isn't flat, but goes round some atoms.", "The cut breaks 5.7 V–O (1.84 Å) bonds per nm², for the two new faces together.", "In the slab, the orbitals that have a U started from the crystal's own filling. The free atoms were slightly shaken. The outer ions' other fillings weren't searched, and one may lie lower.", "The slab is bare and stoichiometric. A learned potential (PET-OMat) chose its cut and starting positions, from which r²SCAN+U relaxed it.", "The remaining notes are on the crystal's structure and ground state.", "r²SCAN+U can choose the wrong magnetic order, or give one to a crystal that really has none.", "A U can give moments to a compound with one d electron that really has none, as it does the metal SrVO₃, and VO₂, whose ions really pair."], "caution": "Some of these results are doubtful; see the notes after them.", "values": {"surface_energy_J_per_m2": null, "ionisation_energy_eV": null, "electron_affinity_eV": null}, "structure": {"cell": {"a": 5.107, "b": 5.133, "c": 7.234, "alpha": 108.01, "beta": 109.4, "gamma": 94.69}, "sites": [["V", "1a", 0, 0, 0], ["V", "1h", 0.5, 0.5, 0.5], ["P", "2i", 0.1221, 0.4253, 0.7613], ["O", "2i", 0.1614, 0.2696, 0.9123], ["O", "2i", 0.1745, 0.6616, 0.4092], ["O", "2i", 0.1874, 0.7447, 0.8867], ["O", "2i", 0.3436, 0.3708, 0.6592], ["F", "2i", 0.32, 0.1509, 0.2658]], "relaxed_in": "r²SCAN+U (U = 1 eV on V)", "starting_structure": "a calculated one from the Alexandria database", "slab": {"atoms": 42, "thickness_A": 14.2, "surface_cell": {"a": 5.13, "b": 7.28, "gamma": 70.1}}}, "ground_state": {"method": "r²SCAN+U", "program": "dft", "energy_above_hull_meV_per_atom": 6, "magnetic_order": "ferromagnetic"}, "notes_on_the_results": {"notes": ["The slab, or the cell that it's set against, may not have kept the crystal's state of spins and orbitals. So its figures are unreliable, and none is given as a value.", "The remaining notes are on the crystal's structure and ground state.", "The crystal lies 6 meV per atom above another structure of this formula, one from the Materials Project in space group C2/c."], "on_the_method": {"known_error": "None applies, since it gives no value."}}, "run_times": {"this_property": ["The learned potential PET-OMat, first guess at the structure, which DFT may not use (14 atoms): 8 s on 4 vCPUs (AMD EPYC).", "The learned potential PET-OMat, screening and relaxations of candidate slabs, 3 runs (at most 96 atoms): from 3.0 min (1 face) to 10 min (16 faces) on 16 vCPUs (Intel Xeon), summing to 17 min.", "r²SCAN+U relaxation in a fixed cell, 7 runs (spin-polarised): from 30 s (14 atoms, 64 k-points, 7 steps) to 7.6 min (42 atoms, 12 k-points, cell with vacuum, 11 steps) on 16 vCPUs (Intel Xeon), summing to 19 min.", "r²SCAN+U single point (14 atoms, 64 k-points, spin-polarised): 35 s on 4 vCPUs (Intel Xeon).", "r²SCAN+U single point, 8 runs (spin-polarised): from 10 s (14 atoms, 72 k-points) to 1.7 min (42 atoms, 24 k-points, cell with vacuum) on 16 vCPUs (Intel Xeon), summing to 6.2 min.", "r²SCAN+U single point with band energies (84 atoms, 8 k-points, bands at 22 k-points, spin-polarised, cell with vacuum): 2.3 min on 16 vCPUs (Intel Xeon).", "r²SCAN+U single point with band energies (14 atoms, 48 k-points, bands at 1 k-point, spin-polarised): 37 s on 4 vCPUs (Intel Xeon).", "HSE06 single point with band energies (14 atoms, 48 k-points, bands at 4 k-points, spin-polarised): 65 s on 16 vCPUs (Intel Xeon).", "HSE06 single point (56 atoms, 6 k-points, spin-polarised, cell with vacuum): 2.9 h on 16 vCPUs (Intel Xeon).", "Together these used 59 vCPU-hours.", "These runs were for 3 cuts of its faces together."]}}